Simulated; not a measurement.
{"formula": "Sc3Cu4Sn4", "space_group": "Immm", "property": "plasma frequency and Fermi velocity", "method": {"name": "r²SCAN", "program": "The DFT code and BoltzTraP2 26.3.1", "known_error": "In our tests on 28 metals, its plasma frequencies missed the measured ones by 13% in the median and were mostly too high, most of all in the magnets Fe and FeSn, at 1.7 and 2.6 times the measured."}, "notes": ["BoltzTraP2 interpolated the bands from 454 irreducible k-points. The sums over the Fermi surface are at 300 K, without spin–orbit coupling. The plasma frequency is Drude's, unscreened. All electrons are taken to have one mean free path λ, which isn't calculated. Correlations that make electrons heavier are left out.", "The remaining notes are on the crystal's structure and ground state.", "r²SCAN puts grey tin, the reference for Sn, about 0.1 eV per atom too far below white tin, the metal (against the real difference in Mehl et al., arXiv:2010.07168). So a metal's formation energy can be about 0.1 eV too high for each Sn atom, as our fit to measured intermetallics also finds, with a wide scatter. That changes its energy above the hull only where elemental Sn is a competing phase."], "values": {"plasma_frequency_eV": 3.03, "rms_fermi_velocity_1e5_m_per_s": 5.72, "resistivity_times_mean_free_path_1e-16_ohm_m2": 33.1, "lowest_plasma_frequency_eV": 2.31, "highest_plasma_frequency_eV": 3.59, "resistivity_times_mean_free_path_along_best_axis_1e-16_ohm_m2": 25.3, "resistivity_times_mean_free_path_along_worst_axis_1e-16_ohm_m2": 55.1}, "structure": {"cell": {"a": 4.287, "b": 6.855, "c": 14.107}, "sites": [["Sc", "2a", 0, 0, 0], ["Sc", "4j", 0.5, 0, 0.3711], ["Cu", "8l", 0, 0.3079, 0.3257], ["Sn", "4h", 0, 0.205, 0.5], ["Sn", "4i", 0, 0, 0.2158]], "relaxed_in": "r²SCAN", "starting_structure": "a calculated one from the Open Quantum Materials Database"}, "ground_state": {"method": "r²SCAN", "program": "dft", "energy_above_hull_meV_per_atom": 68, "magnetic_order": "none"}, "notes_on_the_results": {"notes": ["The plasma frequency is 3.59 eV along a, 3.04 along b and 2.31 along c, with a root mean square of 3.03. On their own k-mesh, these sums have 0.20 states per eV and atom at the Fermi level.", "The resistivity times λ is 25.3 × 10⁻¹⁶ Ω m² along a, 30.4 along b and 55.1 along c, with a harmonic mean of 33.1."]}, "run_times": {"this_property": ["r²SCAN single point with band energies, 5 runs (11 atoms, 240 k-points): from 8 s (bands at 77 k-points) to 19 s (bands at 320 k-points) on 16 vCPUs (AMD EPYC), summing to 74 s.", "BoltzTraP2, band interpolation and Boltzmann transport, 3 runs (11 atoms, 4 bands): from 3 s (77 irreducible k-points) to 4 s (454 irreducible k-points) on 4 vCPUs (AMD EPYC), summing to 11 s.", "Together these used 20 vCPU-minutes."]}}